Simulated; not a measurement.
{"formula": "CdO", "space_group": "F-43m", "property": "Raman spectrum", "method": {"name": "harmonic modes at Γ, from force constants, Born charges and Raman tensors by perturbation theory in r²SCAN, with Placzek's formula for a powder's areas at 532 nm and 300 K, off resonance", "program": "The DFT code, with our own scripts for the modes, their symmetries and their areas", "known_error": "In our tests on 40 insulators, half of 110 measured Raman lines were met within 1.4%, and nine in ten within 7%."}, "notes": ["Stability away from Γ wasn't calculated.", "The remaining notes are on the crystal's structure and ground state.", "The gap of an oxide of Zn, Cd, In or tetravalent Sn in r²SCAN is often half the real one."], "caution": "Some of these results are doubtful; see the notes after them.", "structure": {"cell": {"a": 5.072}, "sites": [["Cd", "4a", 0, 0, 0], ["O", "4c", 0.25, 0.25, 0.25]], "relaxed_in": "r²SCAN", "starting_structure": "a calculated one from the Open Quantum Materials Database"}, "values": {"lines_allowed_by_symmetry": 1, "strongest_line_cm-1": 339, "strongest_line_percent_of_area": null, "strongest_line_efficiency_1e-9_per_cm_per_sr": null, "total_efficiency_1e-9_per_cm_per_sr": null, "lines": [{"frequency_cm-1": 339, "symmetry": "T2", "area_percent_of_strongest": null, "kinetic_energy_and_motion": "O 88%"}], "optical_modes_by_where_symmetry_allows_them": {"Raman and infrared": "T2"}, "mean_electronic_permittivity": null}, "ground_state": {"method": "r²SCAN", "program": "dft", "energy_above_hull_meV_per_atom": 93, "magnetic_order": "none"}, "notes_on_the_results": {"notes": ["In r²SCAN the crystal has almost no gap, so any laser would be in resonance.", "In r²SCAN the gap is only 0.06 eV, under our limit of 0.1 eV, below which the response to a field may not be converged.", "In r²SCAN the least direct gap is only 0.06 eV, under our limit of 0.7 eV, below which a response of third order depends strongly on the gap, and may not be converged. So the lines' areas, the permittivity and any longitudinal frequency are unsettled, and nothing that rests on them counts as a value.", "By the unsettled areas, the line of largest area, at 339 cm⁻¹ and of symmetry T2, has an efficiency of 394771 × 10⁻⁹ per cm and steradian.", "With a least direct gap of only 0.06 eV in r²SCAN, the Raman strengths are rough, and in our test a gap of 1.2 eV gave ZnO the wrong strongest line. They grow fast as a gap narrows, so any error in the gap shows in them, and a laser of 2.33 eV that is near the real gap, or above it, gives other strengths, by resonance.", "Polar modes are given at their transverse frequencies, with only the Raman area that is scattered within about 15 cm⁻¹ of those. Their longitudinal and oblique waves scatter at other frequencies, up to 413 cm⁻¹, and are left out of the lines, the total and the shares.", "The remaining notes are on the crystal's structure and ground state.", "The crystal lies 93 meV per atom above another structure of this formula, a measured one (COD 9006671) in space group Fm-3m."]}, "run_times": {"this_property": ["r²SCAN DFPT Γ-point phonons with their ground state (2 atoms, 18×18×18 k-mesh): 38 s on 16 vCPUs (AMD EPYC).", "r²SCAN DFPT Γ-point phonons, permittivity and Born charges with their ground state (2 atoms, 11×11×11 k-mesh, 27×27×27 k-mesh for the density and further k-points of its own for the field's response): 25 s on 4 vCPUs (AMD EPYC).", "r²SCAN DFPT Raman tensors and χ⁽²⁾ with their ground state (2 atoms, 7×7×7 k-mesh, 22×22×22 k-mesh for the density and further k-points of its own for the field's response): 53 s on 16 vCPUs (AMD EPYC).", "Together these used 26 vCPU-minutes."]}}